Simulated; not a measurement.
{"formula": "CoSn", "space_group": "P6/mmm", "property": "altermagnetism and spin splitting", "method": {"name": "r²SCAN", "program": "dft", "known_error": "Its classing of a given order agreed with a second analysis for all 137 antiferromagnets in our tests, so it is as sure as the calculated order and structure."}, "notes": ["The values leave out spin–orbit coupling.", "The remaining notes are on the crystal's structure and ground state.", "r²SCAN puts the magnetic metals Cr, Fe and Co too low in energy beside many of their compounds, so one that has been made can seem unstable, most of all where that element is among its competing phases. r²SCAN puts grey tin, the reference for Sn, about 0.1 eV per atom too far below white tin, the metal (against the real difference in Mehl et al., arXiv:2010.07168). So a metal's formation energy can be about 0.1 eV too high for each Sn atom, as our fit to measured intermetallics also finds, with a wide scatter. That changes its energy above the hull only where elemental Sn is a competing phase.", "r²SCAN can give a metal moments that are too large, or that the real one lacks, and can choose the wrong order."], "caution": "The crystal's structure or ground state is in some doubt; see the notes after the results.", "values": {"is_altermagnet": false, "largest_spin_moment_within_a_sphere_μB": 1.11}, "structure": {"cell": {"a": 5.256, "c": 4.291}, "sites": [["Co", "3f", 0.5, 0, 0], ["Sn", "1a", 0, 0, 0], ["Sn", "2d", "1/3", "2/3", 0.5]], "relaxed_in": "r²SCAN", "starting_structure": "a calculated one from the Materials Project"}, "ground_state": {"method": "r²SCAN", "program": "dft", "energy_above_hull_meV_per_atom": 52, "magnetic_order": "antiferromagnetic"}, "notes_on_the_results": {"notes": ["In the calculated order, spins are opposed in 2/3 of the Co–Co pairs at 2.63 Å. The real crystal's pattern can be another.", "It isn't an altermagnet, since a translation takes one spin's atoms to the other's, which makes the two spins' bands the same at every k-point. None of the orders that were searched is one.", "The remaining notes are on the crystal's structure and ground state.", "A non-collinear magnetic order, of which none was calculated, is likely to be lower.", "In its magnetic order, a distortion strains the crystal by up to 1.7% and shifts atoms by up to 0.02 Å, which is averaged out in the structure that is given."]}}